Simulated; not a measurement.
{"formula": "Cu3VS4", "space_group": "P-43m", "property": "the band gap in LAK, TASK, mTASK or HLE17, semilocal stand-ins for a hybrid", "method": {"name": "a meta-GGA made for gaps, starting from the crystal as relaxed in r²SCAN", "program": "VASP 6.6.1", "settings": {"functional": "LAK"}, "run_in": "LAK", "in_general": "Each meta-GGA is self-consistent on the ground state's structure and magnetic order, without spin–orbit coupling. In our tests against measured gaps, mean errors for s–p semiconductors and wide-gap insulators were: TASK +0.1 and −0.5 eV, mTASK +0.4 and +0.5, LAK −0.2 and −2.4, HLE17 −0.3 and −1.7, and r²SCAN −0.6 and −2.5. All were low for oxides with empty d shells, and TASK averaged −0.7 in oxides and fluorides. VASP gives the levels, and our own scripts find the band edges. Any check in GPAW calls Libxc through a wrapper of our own for LAK and HLE17, and makes some of its PAW files afresh."}, "values": {"band_gap_in_LAK_in_eV": 1.29, "excess_of_the_least_direct_gap_over_the_band_gap_in_LAK_in_eV": 0.33}, "structure": {"cell": {"a": 5.377}, "sites": [["Cu", "3c", 0, 0.5, 0.5], ["V", "1b", 0.5, 0.5, 0.5], ["S", "4e", 0.2634, 0.2634, 0.2634]], "relaxed_in": "r²SCAN", "starting_structure": "a measured one from the Crystallography Open Database"}, "notes_on_the_results": {"notes": ["Band gap in LAK, by VASP, on the structure that r²SCAN gave: 1.29 eV, indirect, from R to X. The least direct gap is 1.61 eV, at a point near k = (0.5, 0.5, 0.18). Here k is in the reciprocal axes of the conventional cell.", "Band gap in r²SCAN itself, by our DFT code in the ground state: 1.19 eV, indirect, from R to X."]}, "run_times": {"this_calculation": ["VASP, LAK ground state and band-edge search (8 atoms, 54 k-points): 2.0 min on 16 vCPUs (Intel Xeon)."]}}